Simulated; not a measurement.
{"formula": "Tl3Mg2SnCl9", "space_group": "P-3m1", "property": "band gap", "method": {"name": "HSE06, without phonons or spin–orbit coupling, but for the values that name the coupling", "program": "dft", "known_error": "In our tests on ten halides of Tl or Pb, HSE06 without spin–orbit coupling missed the measured gap by 0.3 eV on average, either way."}, "notes": ["The change that spin–orbit coupling makes to the gap is from HSE06 made self-consistent with it.", "In our tests on five halides of Tl or Pb, HSE06's gap with the coupling was 0.4 to 1.0 eV narrower than the measured one."], "structure": {"cell": {"a": 7.138, "c": 9.164}, "sites": [["Tl", "1a", 0, 0, 0], ["Tl", "2d", "1/3", "2/3", 0.2919], ["Mg", "2d", "1/3", "2/3", 0.8432], ["Sn", "1b", 0, 0, 0.5], ["Cl", "3e", 0.5, 0, 0], ["Cl", "6i", 0.171, 0.829, 0.6923]], "relaxed_in": "r²SCAN+rVV10", "starting_structure": "a calculated one from the Alexandria database"}, "values": {"band_gap_eV": 3.89, "gap_type": "indirect", "valence_top_at": "K", "conduction_bottom_at": "L", "least_direct_gap_eV": 3.95, "least_direct_gap_at": "L", "band_gap_with_spin_orbit_eV": 3.57, "least_direct_gap_with_spin_orbit_eV": 3.63}, "ground_state": {"method": "r²SCAN+rVV10", "program": "dft", "energy_above_hull_meV_per_atom": 54, "band_gap_eV": 3.27, "band_gap_with_spin_orbit_eV": 2.93, "magnetic_order": "none"}, "run_times": {"this_property": ["HSE06 single point with band energies, 2 runs (15 atoms, 18 k-points): 15 s (bands at 1 k-point) and 33 s (bands at 3 k-points) on 16 vCPUs (Intel Xeon).", "HSE06+SOC single point with band energies (15 atoms, 18 k-points, bands at 1 k-point): 76 s on 32 vCPUs (Intel Xeon).", "Together these used 53 vCPU-minutes."]}}